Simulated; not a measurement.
{"film": "amorphous In–Ga–Zn oxide (In:Ga:Zn = 4:1:1)", "defect": "an oxygen vacancy", "method": "Plane-wave PAW DFT in VASP 6.6.1, with the potentials In_d, Ga_d_GW, Zn, O and H, at 450 eV, in a periodic amorphous cell of about 72 metal atoms, made self-consistent at the one k-point (¼, ¼, ¼). Each run begins with a rough one in PBEsol, which in a charged cell gives a BRMIX warning, as it starts from neutral atoms. Every run is a single point at a structure that r²SCAN relaxed in our DFT code, in a cell that a learned potential had quenched. A defect's structure is a minimum from a search about one site. It needn't be the lowest there, nor its charge the stable one. The cell has one defect for about 100 O, and a uniform background cancels any charge. Its O are matched to the perfect film's by the least movement, which also names any vacant site, and a distance from the defect is from the nearest of that site and its H. r²SCAN and LAK are meta-GGAs, and HSE06 is a screened hybrid. A quadrupole coupling, as NMR sees it, is C_Q = eQV_zz/h, where V_zz is the largest principal value in size of the electric field gradient at the nucleus, with the atoms at rest and no spin. η is that tensor's asymmetry, from 0 to 1, and near 1 the sign of C_Q means little. Q is 2.85783 for ²H, −25.58 for ¹⁷O, 772 for ¹¹⁵In, 107 for ⁷¹Ga and 122 for ⁶⁷Zn, in mb (Pyykkö, Mol. Phys. 116, 1328, 2018), the last good to 8%. The cores are frozen, so their polarisation is left out. The atoms described are any H, any hydroxyl's O, the nearest metal to any H on metal and, where electrons are trapped, the nearby metal or pair of metals whose spheres gain most s electrons in r²SCAN. Beside an H, those must also match the metals that hold the electrons in our DFT code. If that leaves no O or no metal, the most changed one is added, which is that within 4 Å whose 1s level the defect moves most, up or down. In, Ga and Zn count as bonded to O within 2.65, 2.35 and 2.5 Å, and to H within 2.45, 2.2 and 2.25, and H to O within 1.3.", "film's_making": "The film is modelled by 7 cubic, periodic and stoichiometric cells of 174 atoms, with no surface and no hydrogen of their own. A learned potential cooled each from a melt, at 10 K/ps from 1,900 to 700 K, at no pressure. 1 more of this film's cells was dropped for beginning to crystallise. r²SCAN relaxed the cells to zero pressure, though a cube keeps a shear stress of about 1 GPa, and aged them: it put a vacancy (neutral, and +2) or a proton at each O, or a hydride beside each metal atom, relaxed, undid that and relaxed again, and kept any form that was over 0.04 eV lower with no O–O or metal–metal bond. A wider search can still find lower ones. A sputtered or ALD film isn't made so, and its structure may differ.", "known_errors": "Against PySCF's r²SCAN with all electrons in 11 small molecules, the gradients at In, Ga and Zn were on average 10 to 12% too small with the usual potentials, and 2 to 4% with semicore ones, which free the next s and p shells. With either they were about 4% too small at O, and 3% too large at H. In four cells of amorphous InGaZnO₄, semicore potentials raised In's by 10%, Ga's by 9% and Zn's by 4%. No value here is corrected for that. In five defects' cells with the usual potentials, a cutoff of 600 eV or four k-points moved an element's in r²SCAN by under 1% on average. No larger cell was tried, and no second code has repeated a film.", "lab_check": "Against seven measured couplings of Zn, Ga and O in crystalline oxides and hydroxides, r²SCAN's median miss was 20%, which misses our bar of 15%, LAK's 20% and HSE06's 18%. r²SCAN's were 20 to 26% too small at three Ga, 43% at the one Zn, and up to 17% too large at three O. With semicore potentials, which we tried afterwards, its median miss was 18%. We found none at In or H, or in a film.", "series": "Quadrupole couplings: oxygen vacancies in amorphous In–Ga–Zn oxide (In:Ga:Zn = 4:1:1)", "cell": {"name": "cell 1, site 98, from a later search", "atoms_with_no_defect": "In48 Ga12 Zn12 O102", "side_Å": 13.16, "film's_density_g/cm³": 6.37}, "charge": "0", "metals_about_the_vacant_site_in_the_perfect_film": "In4", "atoms_within_4_Å_of_the_defect_or_described_below,_by_their_numbers_in_this_cell,_xyz_in_Å": "the vacant site: 0.00 0.00 0.00; In 7: -0.95 -1.41 0.45; In 0: 1.84 -0.63 -0.59; O 105: 1.98 -0.02 1.39; In 23: 0.19 0.84 2.29; O 153: 0.67 -0.04 -2.38; In 29: -0.94 1.45 -2.04; O 111: -2.67 -0.21 0.55; O 149: -1.33 2.45 -0.21; O 123: -0.61 -1.10 2.70; O 135: -1.56 -2.00 -1.73; O 116: 1.40 -2.60 -1.32; O 167: 0.84 2.72 1.77; In 35: 0.08 -2.09 -2.98; O 168: -0.93 -3.50 0.84; O 154: -2.74 0.58 -2.57; In 21: -3.12 1.89 1.08; In 39: -3.60 -0.69 -1.19; O 129: -2.04 1.45 2.93; O 172: 0.55 2.76 -2.73", "about_this_form": ["In r²SCAN this form's highest filled level lies over the conduction edge or within 0.3 eV of it, so in a larger cell the band may take its electrons."], "nuclei": [{"nucleus": "¹⁷O of atom 129", "is": "the most changed O within 4 Å", "neighbours_(and_how_many_O_each_metal_has)": "In at 2.17 Å (6 O), In at 2.19 Å (6 O), In at 2.35 Å (6 O), In at 2.40 Å (5 O)", "from_the_defect_Å": 3.86, "in_the_perfect_film": "In at 2.13 Å (6 O), In at 2.14 Å (6 O), In at 2.21 Å (6 O)", "moved_from_there_Å": 0.22, "in_the_perfect_film_in_r²SCAN": {"C_Q_MHz": 3.47, "η": 0.65}, "C_Q_MHz": {"r²SCAN": 2.19, "LAK": 2.09, "HSE06": 2.33}, "η": {"r²SCAN": 0.8, "LAK": 0.79, "HSE06": 0.84}}, {"nucleus": "¹¹⁵In of atom 7", "is": "a metal with a share of the trapped electrons", "neighbours": "O at 2.10, 2.13, 2.30 and 2.34 Å; nearest metal In at 3.08 Å", "from_the_defect_Å": 1.76, "in_the_perfect_film": "O at 2.06, 2.07, 2.12, 2.21 and 2.21 Å; nearest metal In at 3.15 Å", "moved_from_there_Å": 0.4, "s_electrons_gained_in_r²SCAN": 0.14, "in_the_perfect_film_in_r²SCAN": {"C_Q_MHz": -251, "η": 0.35}, "C_Q_MHz": {"r²SCAN": 148, "LAK": 160, "HSE06": 165}, "η": {"r²SCAN": 0.91, "LAK": 0.55, "HSE06": 0.66}}, {"nucleus": "¹¹⁵In of atom 0", "is": "a metal with a share of the trapped electrons", "neighbours": "O at 2.08, 2.09, 2.15 and 2.22 Å; nearest metal In at 3.08 Å", "from_the_defect_Å": 2.03, "in_the_perfect_film": "O at 2.06, 2.09, 2.11, 2.20 and 2.24 Å; nearest metal In at 3.27 Å", "moved_from_there_Å": 0.17, "s_electrons_gained_in_r²SCAN": 0.05, "in_the_perfect_film_in_r²SCAN": {"C_Q_MHz": 282, "η": 0.23}, "C_Q_MHz": {"r²SCAN": 291, "LAK": 289, "HSE06": 311}, "η": {"r²SCAN": 0.35, "LAK": 0.33, "HSE06": 0.35}}], "other_atoms_within_4_Å": {"columns": "the atom (and its neighbours), its distance from the defect in Å, C_Q in MHz in the perfect film in r²SCAN, the same here in r²SCAN, LAK and HSE06, and η here in r²SCAN", "rows": ["O 105 (In3) 2.42 4.76 5.61 5.10 5.82 0.28", "In 23 (5 O) 2.45 230 -247 -245 -259 0.94", "O 153 (In3Ga) 2.47 1.64 -1.95 -1.83 -1.91 0.73", "In 29 (5 O) 2.68 -87 318 315 332 0.64", "O 111 (In3) 2.73 5.60 4.97 4.58 5.36 0.18", "O 149 (In4) 2.80 2.61 -3.86 -3.67 -4.04 0.80", "O 123 (In4) 2.98 -1.53 -1.84 -1.76 -2.07 0.79", "O 135 (In3Ga, was In2Ga) 3.07 4.92 4.06 3.80 4.24 0.43", "O 116 (In3) 3.23 4.42 4.28 4.04 4.57 0.51", "O 167 (In4) 3.35 2.08 -2.70 -2.49 -2.81 0.74", "In 35 (5 O) 3.64 266 194 190 199 0.35", "O 168 (In2Ga) 3.72 5.74 5.58 5.21 5.75 0.25", "O 154 (In3) 3.80 6.51 5.80 5.38 6.07 0.16", "In 21 (6 O) 3.80 126 113 112 117 0.85", "In 39 (5 O, was 4 O) 3.86 210 167 165 176 0.78", "O 172 (In2Ga) 3.92 4.95 3.74 3.49 3.97 0.53"]}, "run_times": ["r²SCAN ground state, with core levels and field gradients, in VASP, 2 runs (173 to 174 atoms): 475 to 703 s each on 16 vCPUs (Intel Xeon).", "LAK ground state, with core levels and field gradients, in VASP (173 atoms): 914 s on 16 vCPUs (AMD EPYC).", "HSE06 ground state, with core levels and field gradients, in VASP (173 atoms): 2,597 s on 16 vCPUs (AMD EPYC)."]}